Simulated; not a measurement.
{"formula": "CaCu3Mn2Ru2O12", "space_group": "C2/m", "property": "Mössbauer parameters", "of": {"nucleus": "99Ru"}, "method": {"name": "r²SCAN", "program": "dft", "known_error": "In our tests its isomer shifts missed 11 measured ones by 0.06 mm/s on average, of a range of 1.9."}, "notes": ["The parameters are for atoms at rest. Velocities are for the γ ray of 89.4 keV. They are calculated without the U, on the structure and in the magnetic order that r²SCAN+U gave. The coupling is eQVzz, for the excited level's tabulated quadrupole moment Q of +231 mb (Stone, IAEA, INDC(NDS)-0833, 2021).", "The hyperfine field rests on the calculated magnetic order, leaves out its orbital and dipolar parts, which can be as large, and isn't given as a value. In our tests on two oxides, with parallel spins, it was 0.9 and 2.9 times the measured one.", "The isomer shift is against Ru metal, from the density at the nucleus by a straight line that is fitted to the measured shifts of 11 sites. Four of those are complex ions, which we calculated in salts of our own choice. We haven't compared this nucleus's calculated couplings with measured ones.", "The gradients are those of the magnetic state, whose order, uneven filling of the orbitals or slight distortion can give a site a gradient or an asymmetry that the structure's symmetry forbids.", "The gradient at Ru depends on how its open d shell is filled, which spin–orbit coupling, left out here, can change. In our tests on four salts of Fe with nearly degenerate d orbitals, the splittings were mostly 1.6 to 3 times too large.", "Where the asymmetry is near 1, the signs and Vzz's axis say little.", "The remaining notes are on the crystal's structure and ground state.", "r²SCAN+U can choose the wrong magnetic order, or give one to a crystal that really has none."], "caution": "The crystal's structure or ground state is in some doubt; see the notes after the results.", "structure": {"cell": {"a": 10.422, "b": 7.352, "c": 7.341, "beta": 134.32}, "sites": [["Ca", "2a", 0, 0, 0], ["Cu", "2b", 0, 0.5, 0], ["Cu", "2c", 0, 0, 0.5], ["Cu", "2d", 0, 0.5, 0.5], ["Mn", "4f", 0.25, 0.25, 0.5], ["Ru", "4e", 0.25, 0.25, 0], ["O", "4i", 0.1789, 0, 0.4844], ["O", "4i", 0.1714, 0, 0.8697], ["O", "8j", 0.0059, 0.3066, 0.829], ["O", "8j", 0.1958, 0.3236, 0.6966]], "relaxed_in": "r²SCAN+U (U = 3 eV on Cu and 1.7 eV on Mn)", "starting_structure": "a calculated one from the Materials Project"}, "values": {"sites": {"Ru": {"isomer_shift_mm_per_s": -0.12, "quadrupole_coupling_mm_per_s": -0.28, "Vzz_1e21_V_per_m2": -3.58, "asymmetry": 0.86, "Vzz_axis": "at 20° to its shortest bond (to O)", "contact_hyperfine_field_T": null}}}, "ground_state": {"method": "r²SCAN+U", "program": "dft", "energy_above_hull_meV_per_atom": 16, "magnetic_order": "ferrimagnetic"}, "notes_on_the_results": {"notes": ["At Ru the calculation gives a contact hyperfine field of +37.0 T, counted as positive along the crystal's net spin moment.", "By Löwdin's projections, Ru's d orbitals hold 6.14 electrons, and dxy + dx²−y² − (dxz + dyz)/2 − dz² is −0.06, with z along the axis of Vzz. These counts move charge from anions to cations, so they compare only between sites with like neighbours, and to about 0.03 electron. A positive imbalance makes Vzz more positive, but uneven p orbitals, which aren't counted, often outweigh it.", "The remaining notes are on the crystal's structure and ground state.", "The electrons with a U may settle in several states, and this is the lowest that a search found in this cell.", "The crystal comes out as a metal with its U, which suits insulators: a U favours moments, and an order of charges or orbitals that would open a gap can be missed.", "The ground state leaves out spin–orbit coupling, which is strong on Ru, and can change or remove the moments, and with them the order and any gap."]}, "run_times": {"this_property": ["r²SCAN single point (20 atoms, 45 k-points, spin-polarised): 60 s on 4 vCPUs (AMD EPYC).", "r²SCAN single point, 2 runs (20 atoms, 500 k-points, spin-polarised): 89 s to 1.8 min each on 16 vCPUs (AMD EPYC).", "r²SCAN single point with electric field gradients, 2 runs (20 atoms, spin-polarised): 96 s (500 k-points) and 2.4 min (864 k-points) on 16 vCPUs (AMD EPYC).", "Together these used 2.0 vCPU-hours."]}}